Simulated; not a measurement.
{"formula": "GeI2", "space_group": "P-3m1", "property": "an insulator's optical gap, which is its quasiparticle gap less the exciton's binding", "method": {"name": "G₀W₀ with the Wannier–Mott model, starting from the crystal as relaxed in r²SCAN+rVV10", "program": "dft", "as_run": ["Optical gap by G₀W₀, with the Wannier–Mott model in place of the Bethe–Salpeter equation, in the DFT code, from r²SCAN's states on its structure from r²SCAN+rVV10. Spin–orbit coupling, phonons and the ions' screening are left out."], "by_quantity": ["optical gap: G₀W₀ and the Wannier–Mott model, for the lowest exciton, which may be dark or indirect; with the binding by the Wannier–Mott model"], "in_general": "The lowest singlet exciton's binding energy is taken off G₀W₀'s gap from r²SCAN, which copper can make 1 eV too low. Spin–orbit coupling, phonons and the ions' screening are left out. The result missed 45 measured optical gaps above 3 eV by 0.4 eV on average, against HSE06's 0.8. It was 0.3 eV too high in d⁰ and f⁰ oxides under 5 eV, probably partly because our basis is incomplete, and averaged 0.3 too low above 5 eV. The DFT code calculates the quasiparticle levels and solves the equation. Our own scripts extrapolate both in k-points and basis, subtract the binding from the gap, and use the Wannier–Mott formula for an exciton that is too wide.", "caveats": ["No parameter was fitted to measurement, but r²SCAN is G₀W₀'s usual start here because it came nearest to measured gaps in tests, which may have included this crystal."]}, "notes": ["Optical gap by G₀W₀, with the Wannier–Mott model in place of the Bethe–Salpeter equation, in the DFT code, from r²SCAN's states on its structure from r²SCAN+rVV10. Spin–orbit coupling, phonons and the ions' screening are left out."], "caution": "Some of these results are doubtful; see the notes after them.", "values": {"optical_gap_by_G₀W₀_and_the_Wannier–Mott_model_in_eV": "2.78 (with the binding by the Wannier–Mott model)", "energy_of_the_lowest_direct_exciton_by_G₀W₀_and_the_Wannier–Mott_model_in_eV": 2.82, "excess_of_the_least_direct_gap_over_the_band_gap_by_G₀W₀_before_the_exciton_in_eV": 0.04, "binding_energy_of_the_exciton_that_the_optical_gap_counts_in_eV": "0.08 (by the Wannier–Mott model)", "band_gap_by_G₀W₀_before_the_exciton_in_eV": 2.86, "is_found_to_have_a_dark_or_weak_lowest_exciton_with_no_bright_line_within_0.4_eV_(counted_as_no_if_its_brightness_isn't_calculated)": false}, "structure": {"cell": {"a": 4.223, "c": 6.895}, "sites": [["Ge", "1a", 0, 0, 0], ["I", "2d", "1/3", "2/3", 0.2534]], "relaxed_in": "r²SCAN+rVV10", "starting_structure": "a calculated one from the Materials Cloud three-dimensional crystals database, as copied in the data set Massive Atomic Diversity"}, "notes_on_the_results": {"notes": ["Band gap by G₀W₀: 2.86 eV, indirect, from a point near k = (0.1, 0, 0.42) to A. At their nearest, the two edges' k-points lie 0.19 Å⁻¹ apart. The least direct gap is 2.90 eV, at A. Other k-points, in another valley or along a flat band, lie so near an edge in energy that whether the gap is direct is too close to tell. Taken at face value, the valence band is 0.04 eV lower at a point near k = (0.19, 0, 0.19) than at a point near k = (0.1, 0, 0.42). Here k is in the reciprocal axes of the conventional cell.", "The exciton is too wide for the equation's k-meshes, so its binding there isn't settled. The Wannier–Mott model stands in, with r²SCAN's masses and an electronic permittivity of 7.35 by perturbation theory. It gives a binding energy of 0.08 eV. The exciton's brightness isn't calculated.", "Optical gap: 2.78 eV, with a numerical error of about 0.07 eV. The binding energy is taken off the band gap, which lies a little under the least direct one.", "Spin–orbit coupling narrows r²SCAN's gap by 0.14 eV, which isn't included."], "on_the_method": {"caveats": ["The exciton is too wide for the equation's k-meshes, so its binding there isn't settled. The Wannier–Mott model stands in, with r²SCAN's masses and an electronic permittivity of 7.35 by perturbation theory. It gives a binding energy of 0.08 eV."], "uncertainty_of_the_calculation": {"optical gap": "0.07 eV"}}}, "run_times": {"this_calculation": ["G₀W₀@r²SCAN quasiparticle energies with their ground state, 6 runs (3 atoms): from 4 s (2×2×2 k-mesh, 266 bands, 100 eV screening cutoff) to 24 s (2×2×2 k-mesh, 1,038 bands, 260 eV screening cutoff) on 4 vCPUs (AMD EPYC), summing to 63 s.", "r²SCAN+rVV10 single point with band energies (3 atoms, 144 k-points, bands at 10 k-points): 4 s on 4 vCPUs (AMD EPYC).", "r²SCAN single point, 2 runs (3 atoms): 5 s (144 k-points) and 5 s (450 k-points) on 4 vCPUs (AMD EPYC).", "r²SCAN single point with band energies, 8 runs (3 atoms): from 4 s (144 k-points, bands at 70 k-points) to 6 s (450 k-points, bands at 53 k-points) on 4 vCPUs (AMD EPYC), summing to 36 s.", "r²SCAN DFPT permittivity and Born charges with their ground state (3 atoms, 243 k-points, 400-point k-mesh for the field's response in a reduced basis, 1,176-point k-mesh for the sum of the electric susceptibility): 75 s on 4 vCPUs (AMD EPYC).", "BSE@r²SCAN singlet and triplet excitons with their ground state and RPA screening, 4 runs (3 atoms, 3 valence and 3 conduction bands, 86 empty bands in the screening, 50 eV screening cutoff): from 5 s (72 k-points) to 3.9 min (600 k-points) on 16 vCPUs (AMD EPYC), summing to 5.8 min.", "r²SCAN+SOC single point with band energies (3 atoms, 144 k-points, with a search for the band edges over many further k-points): 23 s on 4 vCPUs (Intel Xeon).", "Together these used 1.8 vCPU-hours."]}}